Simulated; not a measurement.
{"formula": "KCuGa2Cl8", "space_group": "P-3", "property": "refractive index and optical absorption", "method": {"name": "r²SCAN+rVV10 by independent particles, moved to HSE06's gap, without excitons, local fields, phonons or spin–orbit coupling", "program": "dft", "known_error": "In our tests on 54 crystals with direct gaps over 1.2 eV, it missed the refractive index measured below the gap by 3% on average, while Abbe numbers were about a quarter too high, and absorption near the edge was often only half the measured."}, "notes": ["The onsets share the error of HSE06's gap. In our tests on 80 compounds of Cu or Ag, HSE06 missed the measured gap by 0.35 eV on average, and was usually too narrow.", "The remaining notes are on the crystal's structure and ground state.", "r²SCAN binds monovalent Cu in halides too weakly against divalent Cu and the metal, by 0.3 to 0.5 eV for each Cu atom in our tests against measurement. So it makes the real CuCl, CuBr and CuI unstable, and halides with less Cu too stable.", "r²SCAN+rVV10 puts Cu's and Ag's filled d levels too high, so such a compound's gap is typically 1 to 2 eV too narrow, and can close."], "structure": {"cell": {"a": 6.203, "c": 8.775}, "sites": [["K", "1a", 0, 0, 0], ["Cu", "1b", 0, 0, 0.5], ["Ga", "2d", "1/3", "2/3", 0.2556], ["Cl", "2d", "1/3", "2/3", 0.0066], ["Cl", "6g", 0.0015, 0.3238, 0.3296]], "relaxed_in": "r²SCAN+rVV10", "starting_structure": "a calculated one from the Alexandria database"}, "values": {"refractive_index_at_long_wavelengths": 1.77, "electronic_permittivity": 3.13, "refractive_index_at_589_nm": 1.8, "refractive_index_at_589_nm_by_polarisation": {"across c": 1.81, "along c": 1.79}, "birefringence_at_long_wavelengths": 0.013, "birefringence_at_589_nm": 0.015, "abbe_number": 33, "onset_of_direct_absorption_at_1_per_μm_eV": 4.1, "onset_above_band_gap_eV": 0.48, "onset_of_direct_absorption_at_10_per_μm_eV": 4.5, "direct_absorption_at_589_nm_per_μm": 0, "efficiency_of_an_ideal_solar_cell_0.5_μm_thick_by_direct_absorption_percent": 0.1}, "ground_state": {"method": "r²SCAN+rVV10", "program": "dft", "energy_above_hull_meV_per_atom": 28, "magnetic_order": "none"}, "notes_on_the_results": {"notes": ["Every transition is moved up by 1.54 eV, which makes the least direct gap 3.64 eV, as in HSE06. That is also its band gap, to within 0.02 eV.", "The transition across r²SCAN+rVV10's least direct gap, at Γ, is forbidden or nearly so: its Kane energy 2|p|²/m is under 0.01 eV. The first transition at that point whose mean Kane energy is 1 eV or more lies 2.74 eV higher.", "Direct absorption that is under 1 per μm, but can still matter in a thick piece, begins at the least direct gap of 3.64 eV.", "The polarisations' onsets lie close together: their spread, from where one reaches 1 per μm to where all do, is 0.05 eV.", "Up to 11 eV, the mean ε₂, smoothed by 0.1 eV, has 5 peaks, of which the lowest in energy and the most prominent are 1.6 at 4.6 eV, 2.2 at 7.5 eV, 2.4 at 8.2 eV and 5.5 at 10.3 eV."]}, "run_times": {"this_property": ["HSE06 single point with band energies (12 atoms, 36 k-points, bands at 2 k-points): 22 s on 16 vCPUs (Intel Xeon).", "r²SCAN+rVV10 single point with independent-particle optics (12 atoms, 72 k-points, 109 bands, k·p interpolation between the k-points): 43 s on 4 vCPUs (Intel Xeon).", "r²SCAN+rVV10 single point with independent-particle optics (12 atoms, 72 k-points, 1 k-point for the optics, 22 empty bands): 31 s on 4 vCPUs (Intel Xeon).", "Together these used 11 vCPU-minutes."]}}